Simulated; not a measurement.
{"formula": "VB2", "space_group": "P6/mmm", "property": "relaxed structure and ground state", "method": {"name": "MS2", "program": "VASP 6.6.1", "in_general": "The crystal is relaxed with density functional theory in VASP, a plane-wave PAW code, using MS2, a meta-GGA functional, with spin. DFT starts from a learned potential's guess (PET-MAD or PET-OMat) where that lies near the starting structure, and from the starting structure too where the guess goes far. A few collinear magnetic orders are tried wherever a moment survives, and the relaxation keeps the starting symmetry unless such an order lowers it. All this is at 0 K, for perfectly ordered crystals, without zero-point energy, spin–orbit coupling, a Hubbard U or long-range dispersion forces. VASP gives the energies, forces and stresses, and our own optimiser moves the atoms and the cell, with the stress corrected for the finite cutoff. In our tests, runs on one structure settled in states up to 0.17 eV per atom apart, and volumes were up to 8% too small."}, "values": {"volume_Å3_per_atom": 7.73, "density_g_per_cm3": 5.2, "formation_energy_eV_per_atom": -0.708, "band_gap_eV": 0.0, "magnetic_order": "none"}, "structure": {"cell": {"a": 2.973, "c": 3.029}, "sites": [["V", "1a", 0, 0, 0], ["B", "2d", "1/3", "2/3", 0.5]], "relaxed_in": "MS2", "starting_structure": "a measured one from the Crystallography Open Database", "before_relaxation": {"space_group": "P6/mmm", "cell": {"a": 2.998, "c": 3.056}, "sites": [["V", "1a", 0, 0, 0], ["B", "2d", "1/3", "2/3", 0.5]]}}, "measured": ["Measured at 295 K: a = 2.998 Å and c = 3.056 Å (Terlan et al., Acta Crystallographica B, 2015; COD 2107290). The relaxed volume is 2.5% smaller."], "notes_on_the_results": {"notes": ["Relaxed VB₂: space group P6/mmm, 3 atoms in the primitive cell, 7.73 Å³ per atom, 5.20 g/cm³", "Neighbours: V has 12 B at 2.29 Å and 8 V (6 at 2.97 and 2 at 3.03 Å). B has 3 B at 1.72 Å and 6 V at 2.29 Å.", "Formation energy: −0.708 eV per atom, from bcc V (space group Im-3m) and α-rhombohedral B (space group R-3m).", "Magnetism: no moments. No lower state came from starting with parallel or opposed spins.", "Band gap (MS2): none, so it is a metal. The density of states at the Fermi level, averaged over about 0.1 eV, is 0.41 per eV per atom."]}, "run_times": {"this_calculation": ["VASP, MS2 single point, 11 runs (light settings): from 22 s (3 atoms, 1,452 k-points) to 4.3 min (6 atoms, 594 k-points, spin-polarised) on 4 vCPUs, summing to 14 min.", "The learned potential PET-OMat, finite-difference Hessian to precondition DFT's relaxation, 2 runs (3 atoms): 9 to 10 s each on 4 vCPUs (AMD EPYC).", "VASP, MS2 relaxation (3 atoms, 10×10×10 k-mesh, 3 steps): 75 s on 4 vCPUs (AMD EPYC).", "VASP, MS2 relaxation (3 atoms, 18×18×18 k-mesh, 3 steps): 2.3 min on 16 vCPUs (AMD EPYC).", "VASP, MS2 single point with band energies (3 atoms, 13×13×13 k-mesh, bands at 340 k-points): 2.4 min on 4 vCPUs (AMD EPYC).", "Together these used 1.8 vCPU-hours."]}}